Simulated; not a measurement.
{"formula": "CuSn", "space_group": "Pnma", "property": "orbital make-up of the electronic states", "method": {"name": "r²SCAN, with Löwdin's projections of the states", "program": "our DFT code", "known_error": "In our tests on 61 crystals, our DFT code and VASP agreed within 0.05 eV on a centre and 1 point on a share nine times in ten, but another choice of orbitals often changes a share by 10 to 60% of itself, and typically moves a centre by 0.1 eV, or by 0.3 for an early metal's d and 0.7 for a metal's p."}, "notes": ["Our DFT code projects the states on free atoms' orbitals, made orthogonal by Löwdin's method, and our own script averages over energy, so counts and shares are approximate.", "A shell's centre is the mean energy of the middle 80% of its filled states, over all its element's atoms, and its marks are the means around their 10% and 90% points. Its count includes its share of the bonds, so a formally empty shell has one too.", "Energies are from the Fermi level, and states are counted down to −12 eV, or −17 for Sn 5s and Sn 5p. A shell may have gaps between its marks, so its centre is a mean and needn't be a level. Weight in a distant band can pull a mark far out, and the centre too.", "Densities of states are of both spins, and are converged to about 5%, except beside narrow peaks and in dips. Those at the Fermi level are averaged over about 0.1 eV, so beside a steep edge they take in its tail.", "The rest of the states lies in shells that aren't named, such as most elements' outer s, or in no orbital, as between the atoms. Most metals' empty p shells aren't projected on, so their neighbours' counts and shares take in part of that weight.", "These states are calculated without spin–orbit coupling, which would split Sn 5p.", "The remaining notes are on the crystal's structure and ground state.", "r²SCAN puts grey tin, the reference for Sn, about 0.1 eV per atom too far below white tin, the metal (against the real difference in Mehl et al., arXiv:2010.07168). So a metal's formation energy can be about 0.1 eV too high for each Sn atom, as our fit to measured intermetallics also finds, with a wide scatter. That changes its energy above the hull only where elemental Sn is a competing phase."], "caution": "The crystal's structure or ground state is in some doubt; see the notes after the results.", "structure": {"cell": {"a": 6.883, "b": 4.306, "c": 5.025}, "sites": [["Cu", "4c", 0.0004, 0.25, 0.1236], ["Sn", "4c", 0.1523, 0.25, 0.6183]], "relaxed_in": "r²SCAN", "starting_structure": "a calculated one from the Alexandria database"}, "values": {"filled_shells": {"Cu 3d": {"electrons_per_atom": 9.7, "centre_eV": -3.47, "lower_mark_eV": -4.4, "upper_mark_eV": -2.5}, "Sn 5s": {"electrons_per_atom": 1.6, "centre_eV": -7.1, "lower_mark_eV": -10.1, "upper_mark_eV": -1.6}, "Sn 5p": {"electrons_per_atom": 2.7, "centre_eV": -3.51, "lower_mark_eV": -7.7, "upper_mark_eV": -0.7}}, "states_at_the_fermi_level_per_eV_per_atom": 0.3, "mean_states_per_eV_per_atom_in_ranges_from_the_fermi_level": {"−1.5 to 0 eV": 0.39, "−0.3 to 0 eV": 0.32, "0 to 0.3 eV": 0.28, "0 to 1.5 eV": 0.33}, "shares_at_the_fermi_level_percent": {"Sn 5p": 59, "Sn 5s": 14, "Cu 3d": 13, "the rest": 14}, "states_at_the_fermi_level_per_eV_per_atom_of_its_element": {"Cu 3d": 0.079, "Sn 5s": 0.084, "Sn 5p": 0.35}}, "ground_state": {"method": "r²SCAN", "program": "our DFT code", "energy_above_hull_meV_per_atom": 113, "magnetic_order": "none"}, "notes_on_the_results": {"notes": ["Within 1.5 eV of the Fermi level the density of states, per eV and atom and averaged over about 0.1 eV, is highest (0.51) at the lower end of that range. Within 1.5 eV of the Fermi level it is lowest (0.24) at the upper end of that range.", "The remaining notes are on the crystal's structure and ground state.", "Another structure of this formula, one from the Materials Project in space group P6_3/mmc, lies 101 meV per atom below the crystal."]}, "run_times": {"this_property": ["Our DFT code, r²SCAN single point with density of states (8 atoms, 280 k-points, 1,950-point k-mesh for the density of states): 34 s on 16 vCPUs (Intel Xeon)."]}}